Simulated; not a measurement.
{"formula": "La2RhCuZn4", "space_group": "Amm2", "property": "surface energy and work function", "of": {"face": "(1 0 0)", "terminations": ["half a plane of Zn, with LaCu at 1.41 Å beneath it as cut", "half a plane of Zn, with Zn at 0.82 Å and LaRh at 2.29 Å beneath it as cut"]}, "method": {"name": "r²SCAN on a slab", "program": "dft", "known_error": "In our r²SCAN tests, work functions were 0.2 eV too low on average and up to 0.7 (37 faces of 16 crystals), and five elements' mean surface energies within 21% of measurement; compounds' are untested."}, "notes": ["The surface stress is rough: in our test on one face of a metal, it went from 0.8 to 1.9 N/m with the mesh and the thickness.", "The cut leaves half of one plane on each side, and a face that ends in a whole plane can have very different values.", "The cut breaks 21.5 La–Zn (3.12 to 3.33 Å), 9.6 Cu–Zn (2.54 to 2.62 Å), 9.6 Zn–Zn (2.81 to 3.18 Å), 4.8 La–La (3.89 Å) and 2.4 Rh–Zn (2.66 Å) bonds per nm², for the two new faces together.", "The slab's two sides differ, so its energy and stress are their means, and any pair of numbers is in the order of the terminations.", "The slab is bare and stoichiometric. A learned potential (PET-OMat) chose its cut and starting positions, from which r²SCAN relaxed it, with its middle held. A reconstruction may have been missed, and no other thickness was tried."], "values": {"mean_surface_energy_J_per_m2": 1.19, "work_function_eV": [3.47, 3.88], "mean_tensile_surface_stress_averaged_over_directions_N_per_m": 0.4, "outer_atoms_move_out_from_slab_middle_A": [{"Zn": -0.27}, {"Zn": -0.34}]}, "structure": {"cell": {"a": 7.386, "b": 4.233, "c": 9.88}, "sites": [["La", "2a", 0, 0, 0], ["La", "2b", 0.5, 0, 0.1224], ["Rh", "2a", 0, 0, 0.2666], ["Cu", "2b", 0.5, 0, 0.8387], ["Zn", "4c", 0.1989, 0, 0.7153], ["Zn", "4c", 0.3096, 0, 0.4043]], "relaxed_in": "r²SCAN", "starting_structure": "a calculated one from the Open Quantum Materials Database", "slab": {"atoms": 32, "thickness_A": 14.8, "surface_cell": {"a": 4.23, "b": 9.88, "gamma": 90.0}}}, "ground_state": {"method": "r²SCAN", "program": "dft", "energy_above_hull_meV_per_atom": 16, "magnetic_order": "none"}, "notes_on_the_results": {"notes": ["Another cut of this face gives 1.24 J/m², as the mean of its two sides."]}, "run_times": {"this_property": ["The learned potential PET-OMat, first guess at the structure, which DFT may not use (8 atoms): 9 s on 4 vCPUs (Intel Xeon).", "The learned potential PET-OMat, screening and relaxations of candidate slabs, 3 runs (at most 112 atoms): from 30 s (1 face) to 4.0 min (14 faces) on 16 vCPUs (AMD EPYC), summing to 5.4 min.", "r²SCAN relaxation in a fixed cell, 5 runs (cell with vacuum): from 27 s (16 atoms, 81 k-points, 6 steps) to 1.8 min (32 atoms, 36 k-points, 7 steps) on 16 vCPUs, summing to 5.6 min.", "r²SCAN single point, 10 runs: from 29 s (8 atoms, 1,521 k-points) to 2.1 min (16 atoms, 169 k-points, cell with vacuum) on 16 vCPUs, summing to 12 min.", "Together these used 6.1 vCPU-hours.", "These runs were for 5 cuts of its faces together."]}}